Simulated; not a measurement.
{"formula": "RbAlF4", "space_group": "P4/mbm", "property": "orbital make-up of the electronic states", "method": {"name": "r²SCAN, with Löwdin's projections of the states", "program": "our DFT code", "known_error": "In our tests on 61 crystals, our DFT code and VASP agreed within 0.05 eV on a centre and 1 point on a share nine times in ten, but another choice of orbitals often changes a share by 10 to 60% of itself, and typically moves a centre by 0.1 eV, or by 0.3 for an early metal's d and 0.7 for a metal's p."}, "notes": ["Our DFT code projects the states on free atoms' orbitals, made orthogonal by Löwdin's method, and our own script averages over energy, so counts and shares are approximate.", "A shell's centre is the mean energy of the middle 80% of its filled states, over all its element's atoms, and its marks are the means around their 10% and 90% points. Its count includes its share of the bonds, so a formally empty shell has one too.", "What a shell has below the lowest energy that is counted, as in the 2s bands of N, O and F, is left out, so its count can be short.", "Energies are from the valence-band top, and states are counted down to −12 eV, or −17 for Rb 4p. A shell may have gaps between its marks, so its centre is a mean and needn't be a level. Weight in a distant band can pull a mark far out, and the centre too.", "The shares of the highest filled and the lowest empty state are means over any states that are degenerate with them. Those within 0.3 eV can differ, since a flatter band nearby can outweigh that state.", "These states are calculated without spin–orbit coupling, which would split Rb 4p.", "The remaining notes are on the crystal's structure and ground state.", "The gap of a halide in r²SCAN is typically 25 to 35% too narrow, by our tests."], "caution": "Some of these results are doubtful; see the notes after them.", "structure": {"cell": {"a": 5.112, "c": 6.287}, "sites": [["Rb", "2c", 0, 0.5, 0.5], ["Al", "2a", 0, 0, 0], ["F", "4e", 0, 0, 0.2804], ["F", "4g", 0.2054, 0.7054, 0]], "relaxed_in": "r²SCAN", "starting_structure": "a measured one from the Crystallography Open Database"}, "values": {"filled_shells": {"Rb 4p": {"electrons_per_atom": 6.0, "centre_eV": -6.73, "lower_mark_eV": -7.1, "upper_mark_eV": -6.3}, "Al 3p": {"electrons_per_atom": 0.5, "centre_eV": -3.45, "lower_mark_eV": -5.3, "upper_mark_eV": -1.5}, "F 2p": {"electrons_per_atom": 5.7, "centre_eV": -1.67, "lower_mark_eV": -4.1, "upper_mark_eV": -0.3}}, "shares_within_0.3_eV_of_the_valence_band_top_percent": {"F 2p": 99, "the rest": 1}, "shares_within_0.3_eV_of_the_conduction_band_bottom_percent": {"F 2p": 1, "Al 3p": 1, "the rest": 97}, "shares_of_the_highest_filled_state_percent": {"F 2p": 98, "the rest": 2}, "shares_of_the_lowest_empty_state_percent": {"the rest": 100}}, "ground_state": {"method": "r²SCAN", "program": "our DFT code", "energy_above_hull_meV_per_atom": 0, "magnetic_order": "none"}, "notes_on_the_results": {"notes": ["The highest energy at which Rb 4p holds most of the states is −6.18 eV, and the next band begins 0.05 eV above that.", "The rest of the states lies in shells that aren't named, such as most elements' outer s, or in no orbital, as between the atoms. At the conduction-band bottom it is so large that the named shells are a poor description. Most metals' empty p shells aren't projected on, so their neighbours' counts and shares take in part of that weight."]}, "run_times": {"this_property": ["Our DFT code, r²SCAN single point with density of states (12 atoms, 100 k-points, 1,089-point k-mesh for the density of states): 9 s on 16 vCPUs (AMD EPYC)."]}}